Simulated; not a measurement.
{"formula": "AgBi3O6", "space_group": "P2/m", "property": "electric field gradients and quadrupole couplings", "method": {"name": "r²SCAN", "program": "dft", "known_error": "In our tests on 74 crystals, 83 quadrupole couplings of various elements lay typically 10% from the measured ones, and within 25% four times in five, though small ones can be far off."}, "notes": ["The gradients are for atoms at rest. Vzz is the tensor's principal value of largest size. A coupling is the size of eQVzz/h, for the isotope's tabulated quadrupole moment Q (Stone, IAEA, INDC(NDS)-0833, 2021, and for Bi arXiv:2503.19488). A site's number counts its element's sites in the structure's order. The gradients are calculated with harder PAW data than usual, which can change the gradients at elements other than Bi by about a tenth.", "Spin–orbit coupling is left out, which can move the gradients at and beside Bi. In our tests it moved some heavy elements' by next to nothing, and Bi's in Bi₂Se₃ by over half.", "The remaining notes are on the crystal's structure and ground state.", "r²SCAN puts Cu's and Ag's filled d levels too high, so such a compound's gap is typically 0.8 to 1.5 eV too narrow, and can close."], "caution": "Some of these results are doubtful; see the notes after them.", "structure": {"cell": {"a": 3.955, "b": 5.677, "c": 6.953, "beta": 101.26}, "sites": [["Ag", "1a", 0, 0, 0], ["Bi", "1c", 0, 0, 0.5], ["Bi", "2n", 0.3827, 0.5, 0.2371], ["O", "2l", 0.5, 0.2672, 0.5], ["O", "4o", 0.0799, 0.243, 0.8051]], "relaxed_in": "r²SCAN", "starting_structure": "a calculated one, made by putting other elements into a structure from the Materials Project or the Crystallography Open Database and relaxing it with the learned potential PET-OMat"}, "values": {"sites": {"Ag": {"Vzz_1e21_V_per_m2": 3.94, "asymmetry": 0.69}, "Bi1": {"Vzz_1e21_V_per_m2": -10.2, "asymmetry": 0.95, "Vzz_axis": "along c", "isotope": "209Bi", "quadrupole_coupling_size_MHz": 104, "highest_NQR_line_MHz": 16.0}, "Bi2": {"Vzz_1e21_V_per_m2": -25.8, "asymmetry": 0.26, "Vzz_axis": "at 41° to its shortest bond (to O)", "isotope": "209Bi", "quadrupole_coupling_size_MHz": 264, "highest_NQR_line_MHz": 43.7}, "O1": {"Vzz_1e21_V_per_m2": 2.46, "asymmetry": 0.96, "isotope": "17O", "quadrupole_coupling_size_MHz": 1.52, "highest_NQR_line_MHz": 0.406}, "O2": {"Vzz_1e21_V_per_m2": 10.3, "asymmetry": 0.41, "isotope": "17O", "quadrupole_coupling_size_MHz": 6.38, "highest_NQR_line_MHz": 1.86}}}, "ground_state": {"method": "r²SCAN", "program": "dft", "energy_above_hull_meV_per_atom": 49, "magnetic_order": "none"}, "notes_on_the_results": {"notes": ["By Löwdin's projections, Bi1's p orbital along the axis of Vzz holds 0.53 electrons, and the two across it 0.51 each on average; Bi2's p orbital along the axis of Vzz holds 0.62 electrons, and the two across it 0.54 each on average. These counts move charge from anions to cations, so they compare only between sites with like neighbours, and to about 0.03 electron. In our tests an imbalance of under 0.2 electron followed the gradient poorly.", "Where the asymmetry is near 1, Vzz's sign and axis say little.", "The remaining notes are on the crystal's structure and ground state.", "The crystal's relaxation began in space group P-1 with 10 atoms in the primitive cell, and ended within 0.03 Å of the higher symmetry of space group P2/m.", "Another structure of this formula, one from Alexandria in space group P2_1/c, lies 11 meV per atom below the crystal."]}, "run_times": {"this_property": ["r²SCAN single point with electric field gradients (10 atoms, 300 k-points, 800 eV cutoff): 34 s on 4 vCPUs (AMD EPYC).", "r²SCAN single point (10 atoms, 300 k-points): 25 s on 4 vCPUs (AMD EPYC).", "Together these used 3.9 vCPU-minutes."]}}